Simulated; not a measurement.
{"formula": "HfZrBiSb", "space_group": "P-3m1", "property": "Mössbauer parameters", "of": {"nucleus": "121Sb"}, "method": {"name": "r²SCAN+rVV10", "program": "dft", "known_error": "In our tests its isomer shifts missed 16 measured ones by 0.5 mm/s on average, and its quadrupole couplings missed 83 measured ones of various elements, three of them Sb's, by 10% in the median."}, "notes": ["The parameters are for atoms at rest. Velocities are for the γ ray of 37.13 keV. The coupling is eQVzz, for the ground level's tabulated quadrupole moment Q of −543 mb (Stone, IAEA, INDC(NDS)-0833, 2021). A site's number counts its element's sites in the structure's order.", "The isomer shift is against InSb, from the density at the nucleus by a straight line that is fitted to the measured shifts of 16 sites. In our tests that line put InSb itself at +0.47 mm/s, and not at zero. How well it ranks similar crystals hasn't been tested.", "Spin–orbit coupling is left out, which can move the gradients at and beside Hf, Bi and Sb. In our tests it moved some heavy elements' by next to nothing, and Bi's in Bi₂Se₃ by over half."], "values": {"sites": {"Sb1": {"isomer_shift_mm_per_s": 2.1, "quadrupole_coupling_mm_per_s": -1.32, "Vzz_1e21_V_per_m2": 3.01, "asymmetry": 0, "Vzz_axis": "along c"}, "Sb2": {"isomer_shift_mm_per_s": 1.8, "quadrupole_coupling_mm_per_s": -1.65, "Vzz_1e21_V_per_m2": 3.76, "asymmetry": 0, "Vzz_axis": "along c"}}, "mean_isomer_shift_mm_per_s": 1.95}, "structure": {"cell": {"a": 4.138, "c": 13.555}, "sites": [["Hf", "2d", "1/3", "2/3", 0.1133], ["Zr", "2d", "1/3", "2/3", 0.3854], ["Bi", "2d", "1/3", "2/3", 0.7528], ["Sb", "1a", 0, 0, 0], ["Sb", "1b", 0, 0, 0.5]], "relaxed_in": "r²SCAN+rVV10", "starting_structure": "a calculated one from the Open Quantum Materials Database"}, "ground_state": {"method": "r²SCAN+rVV10", "program": "dft", "energy_above_hull_meV_per_atom": 72, "magnetic_order": "none"}, "notes_on_the_results": {"notes": ["By Löwdin's projections, Sb1's valence shell holds 1.46 s and 3.77 p electrons, of which the p orbital along the axis of Vzz holds 1.24 electrons, and the two across it 1.26 each on average; Sb2's valence shell holds 1.49 s and 3.78 p electrons, of which the p orbital along the axis of Vzz holds 1.25 electrons, and the two across it 1.26 each on average. These counts move charge from anions to cations, so they compare only between sites with like neighbours, and to about 0.03 electron. In our tests an imbalance of under 0.2 electron followed the gradient poorly. In a few test crystals an s electron was worth about −19 mm/s of shift, and a p electron +1."]}, "run_times": {"this_property": ["r²SCAN+rVV10 single point with electric field gradients, 2 runs (8 atoms): 15 s (900 k-points) and 20 s (2,178 k-points) on 16 vCPUs (Intel Xeon).", "r²SCAN+rVV10 single point (8 atoms, 576 k-points): 49 s on 4 vCPUs (Intel Xeon).", "Together these used 13 vCPU-minutes."]}}